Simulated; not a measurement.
{"formula": "PdBr2", "space_group": "C2/c", "property": "electric field gradients and quadrupole couplings", "method": {"name": "r²SCAN+rVV10", "program": "dft", "known_error": "In our tests on 74 crystals, 83 quadrupole couplings of various elements lay typically 10% from the measured ones, and within 25% four times in five, though small ones can be far off."}, "notes": ["The gradients are for atoms at rest. Vzz is the tensor's principal value of largest size. A coupling is the size of eQVzz/h, for the isotope's tabulated quadrupole moment Q (Stone, IAEA, INDC(NDS)-0833, 2021).", "The remaining notes are on the crystal's structure and ground state.", "A real form can lie above another if it is made at high pressure or temperature. DFT can also misrank two forms, as r²SCAN puts rutile above anatase, and hcp Co above bcc."], "caution": "The crystal's structure or ground state is in some doubt; see the notes after the results.", "values": {"sites": {"Pd": {"Vzz_1e21_V_per_m2": null}, "Br": {"Vzz_1e21_V_per_m2": -41.6, "asymmetry": 0.07, "Vzz_axis": "at 88° to its shortest bond (to Pd)", "isotope": "79Br", "quadrupole_coupling_size_MHz": 310, "highest_NQR_line_MHz": 155}}}, "structure": {"cell": {"a": 12.845, "b": 3.918, "c": 6.519, "beta": 101.43}, "sites": [["Pd", "4a", 0, 0, 0], ["Br", "8f", 0.1327, 0.188, 0.3019]], "relaxed_in": "r²SCAN+rVV10", "starting_structure": "a measured one from the Crystallography Open Database"}, "ground_state": {"method": "r²SCAN+rVV10", "program": "dft", "energy_above_hull_meV_per_atom": 21, "magnetic_order": "none"}, "notes_on_the_results": {"notes": ["In 10²¹ V/m², Vzz comes out as −19.9 (asymmetry 0.11) at Pd. That isn't given as a value, since it's what is left of large parts that cancel, on which our codes have disagreed.", "Among the atoms of Br, Vzz lies along 2 different directions.", "By Löwdin's projections, Br's p orbital along the axis of Vzz holds 1.97 electrons, and the two across it 1.63 each on average. These counts move charge from anions to cations, so they compare only between sites with like neighbours, and to about 0.03 electron. In our tests such counts followed large changes of a gradient, but not always those of about 10%.", "The remaining notes are on the crystal's structure and ground state.", "The crystal lies 21 meV per atom above another structure of this formula, one built by analogy with a form of PdI₂, in space group P2_1/c.", "In our tests on compounds of Rh, Ir, Pd, Pt or Au with oxygen or a halogen, so narrow a gap in r²SCAN+rVV10 was typically 45 to 65% narrower than HSE06's, which may itself be too wide."]}, "run_times": {"this_property": ["r²SCAN+rVV10 single point with electric field gradients (6 atoms, 240 k-points): 12 s on 4 vCPUs (AMD EPYC).", "r²SCAN+rVV10 single point (6 atoms, 240 k-points): 17 s on 4 vCPUs (AMD EPYC).", "Together these used 1.9 vCPU-minutes."]}}